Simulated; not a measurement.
{"formula": "Li2MgPuS4", "space_group": "P2/m", "property": "effective masses", "method": {"name": "r²SCAN without spin–orbit coupling or phonons, as the bare bands' conductivity masses, averaged over each edge's carriers at 300 K", "program": "The DFT code and BoltzTraP2 26.3.1"}, "notes": ["A carrier's mass is the harmonic mean over directions.", "The distance to the next band is the least at one k-point, among the states within 0.1 eV of the edge.", "The moments are held in their order, which a real crystal may have lost at 300 K. Another order, even of nearly the same energy, can halve or double a heavy mass.", "Values are capped at 50 mₑ. A heavier mass is only rough, and the interpolation's noise can make it far too light.", "In reality an actinide's 5f bands are much changed by spin–orbit coupling and by correlation, which are left out, so the figures for any edge that is made of them are only a rough guide.", "The remaining notes are on the crystal's structure and ground state.", "A partly filled 5f shell has several states in r²SCAN, and a calculation can end in one that is up to 0.1 eV per atom above the lowest, with another gap and another ranking of the magnetic orders.", "r²SCAN puts the filled 5f levels of plutonium too high and the empty ones too low, so the real gap may be much wider than r²SCAN's.", "With spin–orbit coupling a gap in r²SCAN is usually too narrow, so it needn't be nearer the real one than the gap without.", "r²SCAN can choose the wrong magnetic order, or give one to a crystal that really has none."], "caution": "Some of these results are doubtful; see the notes after them.", "structure": {"cell": {"a": 6.478, "b": 3.866, "c": 6.48, "beta": 108.87}, "sites": [["Li", "1a", 0, 0, 0], ["Li", "1e", 0.5, 0.5, 0], ["Mg", "1f", 0, 0.5, 0.5], ["Pu", "1g", 0.5, 0, 0.5], ["S", "2m", 0.2411, 0, 0.7409], ["S", "2n", 0.2484, 0.5, 0.251]], "relaxed_in": "r²SCAN", "starting_structure": "a calculated one from the Alexandria database"}, "values": {"electron_mass_mₑ": 18, "electron_masses_by_direction_mₑ": {"at 10° from [10−1]": 8.7, "along b": 28, "at 10° from [101]": "over 50"}, "electron_density_of_states_mass_mₑ": 17, "effective_density_of_conduction_states_at_300_K_per_cm3": 1.8e+21, "distance_to_the_next_conduction_band_of_its_spin_eV": 0.0, "hole_mass_mₑ": 4.5, "hole_masses_by_direction_mₑ": {"at 14° from a": 2.4, "at 14° from the normal to the ab plane": 4.7, "along b": 28}, "hole_density_of_states_mass_mₑ": 5.6, "effective_density_of_valence_states_at_300_K_per_cm3": 3.3e+20, "distance_to_the_next_valence_band_of_its_spin_eV": 0.05}, "ground_state": {"method": "r²SCAN", "program": "dft", "energy_above_hull_meV_per_atom": 12, "magnetic_order": "antiferromagnetic"}, "notes_on_the_results": {"notes": ["Electrons: 8.74 mₑ at 10° from [10−1], 28.0 along b and 58 at 10° from [101], with a harmonic mean of 17.9. Their density-of-states mass, with all bands and valleys, is 17.5 mₑ. At the edge's own wavevector, the next band of its spin lies 0.07 eV higher. Among the states within 0.1 eV of the edge, that vertical distance falls to zero.", "The gap of these bands, 0.97 eV, is well under HSE06's, 1.83, so their edges may be other states than the real ones, or have other shapes.", "The magnetic cell is twice as large as the crystal's primitive cell. That folds the bands, so the next band can be the same one, brought from another wavevector.", "The remaining notes are on the crystal's structure and ground state.", "The ground state's moments on plutonium are the spins alone, without the orbital moments that spin–orbit coupling brings. The real moments on plutonium, and their order, may be quite different, or they may vanish."], "on_the_method": {"known_error": "We have no test on magnets or on bands as narrow as its electrons' and holes', whose masses depend strongly on the functional, and whose real carriers often hop as small polarons."}}, "run_times": {"this_property": ["r²SCAN single point with band energies, 5 runs (16 atoms, 128 k-points, spin-polarised): from 25 s (bands at 261 k-points) to 88 s (bands at 320 k-points) on 16 vCPUs, summing to 3.8 min.", "BoltzTraP2, band interpolation and Boltzmann transport (16 atoms, 14 bands, 582 irreducible k-points): 6 s on 4 vCPUs (AMD EPYC).", "Together these used 61 vCPU-minutes."]}}